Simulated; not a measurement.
{"formula": "C12H21ClN2O", "space_group": "P-1", "property": "effective masses", "method": {"name": "r²SCAN+rVV10 without spin–orbit coupling or phonons, as the bare bands' conductivity masses, averaged over each edge's carriers at 300 K", "program": "The DFT code and BoltzTraP2 26.3.1"}, "notes": ["A carrier's mass is the harmonic mean over directions.", "The distance to the next band is the least at one k-point, among the states within 0.1 eV of the edge.", "A density-of-states mass gives the effective density of states at 300 K, and can lie under the conductivity mass where a band isn't parabolic.", "Values are capped at 50 mₑ. A heavier mass is only rough, and the interpolation's noise can make it far too light.", "Coordinates of k are in the reciprocal axes of the conventional cell.", "The remaining notes are on the crystal's structure and ground state.", "In a crystal of molecules, the gap in r²SCAN+rVV10 was typically 35 to 45% narrower than by G₀W₀ in our tests."], "values": {"electron_mass_mₑ": 14, "electron_masses_by_direction_mₑ": {"at 22° from [1−11]": 6.4, "at 19° from [1−1−1]": 19, "at 20° from [110]": "over 50"}, "electron_density_of_states_mass_mₑ": 9.9, "effective_density_of_conduction_states_at_300_K_per_cm3": 7.8e+20, "conduction_bottom_at": "zone-boundary point k = (0.5, 0.5, 0.5)", "distance_to_the_next_conduction_band_eV": 0.03, "hole_mass_mₑ": 30, "hole_masses_by_direction_mₑ": {"at 15° from the normal to the ab plane": 21, "at 3° from [1−10]": 28, "at 17° from [111]": "over 50"}, "hole_density_of_states_mass_mₑ": 16, "effective_density_of_valence_states_at_300_K_per_cm3": 1.5e+21, "valence_top_at": "zone-boundary point k = (0, 0.5, 0.5)", "distance_to_the_next_valence_band_eV": 0.0}, "structure": {"cell": {"a": 7.447, "b": 9.267, "c": 10.192, "alpha": 73.95, "beta": 75.15, "gamma": 69.58}, "sites": [["C", "2i", 0.0443, 0.4298, 0.3352], ["C", "2i", 0.0766, 0.8205, 0.3255], ["C", "2i", 0.0942, 0.7377, 0.4622], ["C", "2i", 0.1157, 0.1177, 0.7225], ["C", "2i", 0.191, 0.1498, 0.3818], ["C", "2i", 0.2281, 0.9319, 0.0856], ["C", "2i", 0.238, 0.455, 0.26], ["C", "2i", 0.2436, 0.8442, 0.2317], ["C", "2i", 0.2753, 0.681, 0.504], ["C", "2i", 0.388, 0.1669, 0.306], ["C", "2i", 0.4238, 0.7848, 0.2745], ["C", "2i", 0.4395, 0.704, 0.4098], ["H", "2i", 0.0334, 0.576, 0.7408], ["H", "2i", 0.043, 0.4696, 0.6172], ["H", "2i", 0.1049, 0.1553, 0.8178], ["H", "2i", 0.0707, 0.3194, 0.0165], ["H", "2i", 0.1132, 0.1358, 0.3096], ["H", "2i", 0.1638, -0.0113, 0.7471], ["H", "2i", 0.1159, 0.0459, 0.0825], ["H", "2i", 0.1884, 0.8664, 0.0287], ["H", "2i", 0.2115, 0.0429, 0.4628], ["H", "2i", 0.2271, 0.1587, 0.6438], ["H", "2i", 0.2137, 0.4153, 0.9339], ["H", "2i", 0.2191, 0.5571, 0.1744], ["H", "2i", 0.2876, 0.6207, 0.6102], ["H", "2i", 0.3169, 0.4696, 0.3298], ["H", "2i", 0.3012, 0.3082, 0.1201], ["H", "2i", 0.3661, 0.952, 0.0298], ["H", "2i", 0.4197, 0.3418, 0.5578], ["H", "2i", 0.4725, 0.1725, 0.3767], ["H", "2i", 0.4704, 0.0696, 0.2535], ["H", "2i", 0.4475, 0.1997, 0.7999], ["H", "2i", 0.4992, 0.3306, 0.155], ["O", "2i", 0.2093, 0.3093, 0.9833], ["N", "2i", 0.0764, 0.2868, 0.4436], ["N", "2i", 0.3625, 0.3156, 0.1994], ["Cl", "2i", 0.2256, 0.6522, 0.8863]], "relaxed_in": "r²SCAN+rVV10", "starting_structure": "a measured one from the Crystallography Open Database"}, "ground_state": {"method": "r²SCAN+rVV10", "program": "dft", "energy_above_hull_meV_per_atom": 113, "magnetic_order": "none"}, "notes_on_the_results": {"notes": ["Electrons, whose edge lies at the zone-boundary point k = (0.5, 0.5, 0.5): 6.38 mₑ at 22° from [1−11], 18.8 at 19° from [1−1−1] and 120 at 20° from [110], with a harmonic mean of 13.7. Their density-of-states mass, with all bands and valleys, is 9.89 mₑ. At the edge's own wavevector, the next band lies 0.13 eV higher. Among the states within 0.1 eV of the edge, that vertical distance falls to about 0.03 eV.", "Holes, whose edge lies at the zone-boundary point k = (0, 0.5, 0.5): 21.0 mₑ at 15° from the normal to the ab plane, 28.3 at 3° from [1−10] and 55 at 17° from [111], with a harmonic mean of 29.7. Their density-of-states mass, with all bands and valleys, is 15.6 mₑ. At the edge's own wavevector, the next band lies 0.12 eV lower. Among the states within 0.1 eV of the edge, that vertical distance falls to zero."], "on_the_method": {"known_error": "We have no test on crystals of molecules or on bands as narrow as its electrons' and holes', whose masses depend strongly on the functional, and whose real carriers often hop as small polarons."}}, "run_times": {"this_property": ["r²SCAN+rVV10 single point with band energies, 5 runs (74 atoms, 18 k-points): from 7 s (bands at 2 k-points) to 48 s (bands at 320 k-points) on 16 vCPUs, summing to 2.4 min.", "BoltzTraP2, band interpolation and Boltzmann transport (74 atoms, 6 bands, 318 irreducible k-points): 2 s on 4 vCPUs (AMD EPYC).", "Together these used 38 vCPU-minutes."]}}